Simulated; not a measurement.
{"material": "amorphous Sn₇₃Zn₂₀W₇ oxide", "family": "amorphous oxide semiconductors", "design": {"base": "Sn", "second": "W", "second_percent": 7, "third": "Zn", "third_percent": 20, "fourth": null, "fourth_percent": 0}, "nominal_atomic_percent": {"O": 65.16, "Sn": 25.44, "W": 2.44, "Zn": 6.97}, "method": "One cell of this glass, which learned potentials quenched from the melt and DFT then relaxed. One cell's values scatter about the glass's. Springs kept the hot anions from pairing. So fast a quench leaves more disorder than a real glass has, and the composition may really crystallise or unmix. VASP then calculated the cells in r²SCAN+rVV10 at one k-point, without spin. A cell counts as relaxed if no force is over 0.15 eV/Å. A learned potential proposes how the ions follow a strain or a field, and directions in which it slides are pinned. That can leave one cell's modulus a fifth too high. The moduli are Voigt's averages, an upper bound. Neighbours are counted within 1.32 times the cation's usual distance to its three nearest anions, and their means are over the cations. The mean bond length averages each kind of bond's median. The formation energy is from the elements' crystals and molecules, whose runs had their own cutoff and k-meshes, with no correction. The electrons' responses are plain r²SCAN's. ε∞ is from our DFT code, by perturbation theory on a 3×3×3 mesh, with the cells as VASP had relaxed them. The ions' part of κ is VASP's, with Born charges from a finite field at one k-point. The spectrum is VASP's, of independent electrons on a 3×3×3 mesh, with the empty bands raised by HSE06's shift. Tauc's line is fitted where α is 30,000 to 200,000 per cm, and no gap is given where it ends well below the cells' lowest transitions. The index is at 633 nm, from our DFT code's ε∞, with that spectrum's dispersion.", "check_against_measurements": {"summary": "Against measurements on dense films and bulk glasses of oxides and oxynitrides, this method's mean error, and its root-mean-square error in a change, were: density 1% low and 5% (45 cases); Young's modulus 18% low and 21% (29 cases); index 1% high and 3% (34 cases); dielectric constant κ 3% low and 37% (76 cases); Tauc gap 13% low and 23% (31 cases, and 1 with no value). Over amorphous materials of all sorts, they were 1% high and 2% for 50 bond lengths, and 1% high and 13% for 53 coordination numbers. No formation energy or thermal conductivity was compared. Those cases had ε∞ from VASP's finite field at one k-point, so the index and κ with our DFT code's ε∞ haven't been compared with measurements.", "properties": {"density": {"bar": "met", "least_change_taken_as_resolved": "12%"}, "Young's modulus": {"bar": "missed, with an error in a change of 21% (23% among films), against a bar of 11% and 64% for predicting no change", "least_change_taken_as_resolved": "26%"}, "refractive index": {"bar": "missed, with an error in a change of 4.1% among films, against a bar of 3.5% and 19% for predicting no change", "least_change_taken_as_resolved": "7%"}, "dielectric constant κ": {"bar": "missed, with an error in a change of 37% (45% among films), against a bar of 15% and 90% for predicting no change", "least_change_taken_as_resolved": "57%"}, "mean bond length": {"bar": "missed, with an error in a change of 2.7% among films, against a bar of 2% and 22% for predicting no change", "least_change_taken_as_resolved": "4%"}, "mean coordination number": {"bar": "missed, with an error in a change of 13% (15% among films), against a bar of 10% and 69% for predicting no change", "least_change_taken_as_resolved": "17%"}}}, "atoms_in_the_cell": {"O": 65, "Sn": 26, "W": 2, "Zn": 7}, "density_g_per_cm3": 6.478, "youngs_modulus_gpa": 104.584, "mean_coordination": 5.571, "mean_bond_length_angstrom": 2.05, "formation_energy_ev_per_atom": -1.74, "static_dielectric_constant": 15.161, "refractive_index": 2.116, "tauc_gap_ev": 2.768, "bulk_modulus_gpa": 100.194, "shear_modulus_gpa": 39.435, "electronic_dielectric_constant": 4.267, "hse06_gap_between_levels_at_gamma_ev": 2.529, "failures": [], "structure_from_the_learned_potential": {"cubic_cell_side_angstrom": 10.85, "positions_angstrom": {"O": [[2.584, 5.601, 10.388], [8.62, 3.561, 4.521], [5.312, 10.509, 9.31], [2.615, 8.185, 9.009], [10.694, 1.562, 10.35], [10.42, 10.588, 7.012], [6.368, 4.877, 4.538], [4.085, 5.304, 3.163], [8.969, 6.323, 4.624], [9.24, 0.4, 1.633], [8.343, 7.138, 7.837], [7.442, 3.151, 1.264], [2.275, 0.57, 5.579], [10.429, 10.044, 4.271], [7.675, 0.377, 4.051], [7.729, 9.706, 8.385], [10.79, 8.06, 6.081], [6.785, 6.104, 2.211], [4.766, 0.303, 3.856], [6.106, 0.332, 1.342], [0.663, 1.87, 2.381], [7.709, 1.355, 6.486], [2.021, 10.462, 3.228], [2.11, 5.527, 7.673], [1.336, 4.968, 2.222], [4.779, 3.347, 0.934], [5.179, 5.121, 9.486], [5.87, 2.602, 3.552], [4.329, 6.404, 1.136], [6.039, 2.53, 8.948], [0.336, 4.781, 4.841], [1.551, 7.749, 0.973], [2.543, 3.144, 5.375], [7.066, 4.726, 7.424], [3.629, 8.295, 2.943], [2.159, 3.218, 0.071], [8.264, 1.302, 9.564], [2.153, 6.661, 5.187], [8.133, 4.469, 9.941], [9.838, 4.994, 7.008], [3.456, 3.205, 8.333], [3.934, 8.924, 0.207], [10.704, 4.48, 9.688], [7.841, 9.535, 0.31], [0.025, 7.096, 8.4], [4.849, 7.834, 7.661], [5.972, 7.675, 10.063], [10.342, 9.419, 9.439], [2.638, 0.327, 8.309], [0.895, 10.329, 0.731], [5.064, 2.631, 6.108], [9.335, 5.088, 2.256], [0.912, 2.793, 7.759], [5.405, 0.017, 6.814], [5.246, 7.31, 4.563], [4.423, 5.167, 6.275], [3.318, 0.606, 1.04], [3.075, 9.032, 6.155], [3.246, 2.779, 2.959], [8.61, 8.492, 2.691], [6.049, 8.582, 2.086], [10.686, 1.811, 5.077], [0.129, 7.258, 3.277], [9.637, 6.99, 10.713], [8.386, 9.257, 5.81]], "Sn": [[1.752, 4.181, 9.102], [4.727, 1.586, 2.14], [5.826, 9.496, 0.101], [8.026, 5.007, 5.784], [7.666, 10.223, 2.299], [6.811, 0.678, 8.28], [5.231, 4.002, 7.733], [6.354, 3.779, 10.554], [2.574, 1.896, 7.088], [1.504, 1.439, 0.592], [9.402, 10.817, 10.513], [3.888, 9.714, 7.975], [6.072, 1.1, 5.171], [9.44, 8.889, 7.615], [1.716, 1.779, 4.048], [9.473, 8.233, 4.461], [4.407, 3.925, 4.603], [3.162, 4.604, 1.342], [0.682, 7.915, 10.112], [7.438, 4.113, 2.974], [4.043, 6.986, 10.003], [3.83, 7.059, 6.07], [0.709, 6.22, 6.511], [2.553, 9.388, 1.562], [9.252, 0.403, 5.477], [9.324, 5.812, 9.044]], "W": [[10.81, 5.502, 3.223], [5.153, 7.088, 2.752]], "Zn": [[8.445, 6.988, 1.378], [3.488, 9.829, 4.4], [9.441, 2.988, 10.069], [6.692, 7.974, 8.284], [0.02, 10.76, 2.556], [1.102, 9.841, 5.951], [10.644, 3.306, 6.248]]}}, "structure_relaxed_by_dft": {"cubic_cell_side_angstrom": 10.827, "positions_angstrom": {"O": [[2.577, 5.612, 10.355], [8.571, 3.507, 4.564], [5.294, 10.476, 9.298], [2.596, 8.194, 8.993], [10.683, 1.552, 10.298], [10.383, 10.588, 6.987], [6.361, 4.885, 4.525], [4.068, 5.292, 3.165], [8.965, 6.307, 4.62], [9.221, 0.402, 1.629], [8.33, 7.123, 7.801], [7.44, 3.119, 1.27], [2.278, 0.577, 5.561], [10.41, 10.03, 4.264], [7.656, 0.389, 4.038], [7.703, 9.69, 8.361], [10.761, 8.046, 6.076], [6.778, 6.089, 2.205], [4.764, 0.287, 3.844], [6.1, 0.333, 1.328], [0.676, 1.858, 2.348], [7.685, 1.349, 6.483], [2.015, 10.421, 3.228], [2.129, 5.54, 7.641], [1.352, 4.957, 2.201], [4.78, 3.353, 0.947], [5.168, 5.114, 9.476], [5.863, 2.599, 3.549], [4.33, 6.388, 1.135], [6.021, 2.526, 8.94], [0.338, 4.755, 4.815], [1.54, 7.713, 0.983], [2.538, 3.156, 5.355], [7.054, 4.716, 7.423], [3.619, 8.26, 2.943], [2.172, 3.217, 0.061], [8.229, 1.301, 9.564], [2.13, 6.643, 5.156], [8.118, 4.476, 9.941], [9.811, 4.986, 6.994], [3.446, 3.206, 8.32], [3.931, 8.894, 0.208], [10.689, 4.474, 9.671], [7.841, 9.497, 0.307], [0.04, 7.06, 8.386], [4.82, 7.8, 7.678], [5.989, 7.643, 10.055], [10.323, 9.398, 9.399], [2.619, 0.351, 8.312], [0.895, 10.288, 0.71], [5.052, 2.62, 6.103], [9.325, 5.048, 2.268], [0.907, 2.805, 7.726], [5.371, 0.01, 6.798], [5.221, 7.296, 4.582], [4.428, 5.157, 6.26], [3.318, 0.592, 1.04], [3.054, 9.01, 6.147], [3.243, 2.76, 2.953], [8.582, 8.476, 2.691], [6.036, 8.564, 2.091], [10.663, 1.817, 5.033], [0.131, 7.263, 3.273], [9.614, 6.982, 10.697], [8.353, 9.239, 5.782]], "Sn": [[1.752, 4.189, 9.074], [4.722, 1.577, 2.135], [5.824, 9.463, 0.107], [8.002, 5.012, 5.78], [7.649, 10.201, 2.292], [6.783, 0.68, 8.269], [5.22, 3.998, 7.725], [6.348, 3.773, 10.544], [2.568, 1.906, 7.067], [1.518, 1.428, 0.555], [9.388, 10.792, 10.485], [3.856, 9.702, 7.969], [6.055, 1.094, 5.164], [9.411, 8.882, 7.584], [1.713, 1.783, 4.028], [9.458, 8.219, 4.446], [4.402, 3.913, 4.595], [3.166, 4.606, 1.325], [0.686, 7.901, 10.091], [7.445, 4.096, 2.979], [4.05, 6.979, 9.97], [3.791, 7.032, 6.08], [0.696, 6.201, 6.492], [2.546, 9.355, 1.563], [9.225, 0.425, 5.45], [9.304, 5.803, 9.03]], "W": [[10.806, 5.499, 3.206], [5.14, 7.063, 2.765]], "Zn": [[8.378, 6.998, 1.344], [3.489, 9.792, 4.398], [9.42, 2.984, 10.076], [6.677, 7.95, 8.262], [0.025, 10.725, 2.542], [1.09, 9.828, 5.919], [10.591, 3.298, 6.223]]}}, "run_times": ["r²SCAN response to a field in our DFT code, 4 runs (100 to 101 atoms): 29 to 33 s each on one H100."]}